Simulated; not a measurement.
{"film": "amorphous In–Ga–Zn oxide (In:Ga:Zn = 2:1:2)", "defect": "one added H", "method": "Plane-wave PAW DFT in VASP 6.6.1, with the potentials In_d, Ga_d_GW, Zn, O and H, at 450 eV, in a periodic amorphous cell of about 72 metal atoms, made self-consistent at the one k-point (¼, ¼, ¼). Each run begins with a rough one in PBEsol, which in a charged cell gives a BRMIX warning, as it starts from neutral atoms. Every run is a single point at a structure that r²SCAN relaxed in our DFT code, in a cell that a learned potential had quenched. A defect's structure is a minimum from a search about one site. It needn't be the lowest there, nor its charge the stable one. The cell has one defect for about 100 O, and a uniform background cancels any charge. Its O are matched to the perfect film's by the least movement, which also names any vacant site, and a distance from the defect is from the nearest of that site and its H. The O K edge is the absorption of X-rays by one O's 1s electron, in the dipole approximation, as the mean of three polarisations. The cell is made self-consistent, without spin, with a whole 1s electron or half of one taken from that O and from the cell, in the meta-GGA r²SCAN or LAK. With that density held, the empty levels are found at four special k-points. A line's energy is its level, plus the cost in total energy of the whole hole in the same functional, plus one constant for each method, which puts crystalline ZnO's highest peak at 537.6 eV, the median of seven published spectra, which span 1.1 eV. Lines are Gaussians, 1 eV wide at half height, and there are no vibrations or excitations of a second electron. Everything is for 528 to 548 eV. The edge is where the cross-section first reaches 0.25 Mb, the mean energy is weighted by it, and a peak is a maximum that stands out by 3% of the highest. An initial-state shift is the depth of r²SCAN's 1s level with no hole, less the mean in the perfect cell. For that, the levels of the half of the atoms that lie furthest from the defect are aligned with the perfect cell's. The O is the hydroxyl's, or at a vacancy the one within 4 Å whose level the vacancy changes most, up or down. It's compared with the O at the same site of the perfect film. A film's spectrum would be the mean over all its O. The initial-state shifts aren't corrected for the charged defect's periodic images or background. In, Ga and Zn count as bonded to O within 2.65, 2.35 and 2.5 Å, and to H within 2.45, 2.2 and 2.25, and H to O within 1.3.", "film's_making": "The film is modelled by 7 cubic, periodic and stoichiometric cells of 161 atoms, with no surface and no hydrogen of their own. A learned potential cooled each from a melt, at 10 K/ps from 1,900 to 700 K, at no pressure. 1 more of this film's cells was dropped for beginning to crystallise. r²SCAN relaxed the cells to zero pressure, though a cube keeps a shear stress of about 1 GPa, and aged them: it put a vacancy (neutral, and +2) or a proton at each O, or a hydride beside each metal atom, relaxed, undid that and relaxed again, and kept any form that was over 0.04 eV lower with no O–O or metal–metal bond. A wider search can still find lower ones. A sputtered or ALD film isn't made so, and its structure may differ.", "known_errors": "At three sites in r²SCAN with a whole hole, a 3×3×3 mesh in place of the four k-points changed the cross-section by 1% on average, and moved the edge and peaks by at most 0.1 eV, though a faint peak can come or go. No larger cell was tried, and no second code has repeated a spectrum.", "lab_check": "Six measured peaks of crystalline β-Ga₂O₃, In₂O₃ and Mg(OH)₂ were compared with our nearest ones. On the scale that we had fixed beforehand, from the highest peaks of ZnO and MgO, r²SCAN's with a whole hole were 1.0 eV off on average, or 30% of the peaks' spacing, which misses our bar of 15%. That matched different peaks of MgO, so after seeing the spectra we set the scale here on ZnO alone. On it the miss is 0.5 eV (15%) with a whole hole in either functional, which is no fresh test. Half a hole does as well on the oxides, but gives no separate first peak in the hydroxide. The heights weren't checked, and we found no measured spectrum of a film like these or of a defect.", "series": "O K edges: added H atoms in amorphous In–Ga–Zn oxide (In:Ga:Zn = 2:1:2)", "cell": {"name": "cell 6, site 87", "atoms_with_no_defect": "In28 Ga14 Zn28 O91", "side_Å": 12.82, "film's_density_g/cm³": 6.03}, "charge": "+1", "hydrogen_is": "a hydroxyl", "atoms_within_4_Å_of_the_defect_or_described_below,_by_their_numbers_in_this_cell,_xyz_in_Å": "H 161: 0.00 0.00 0.00; O 79: 0.88 -0.12 0.44; O 87: -1.25 0.60 -1.12; Zn 55: 2.27 1.12 -0.11; In 3: 1.28 -1.89 1.41; Zn 46: -1.72 2.11 0.01; In 0: 0.12 0.77 -2.65; O 139: -1.95 -1.31 2.02; O 89: 2.07 1.64 -2.01; O 138: 1.45 -0.93 -2.86; O 76: -2.59 1.60 1.75; In 14: -2.32 -2.61 0.53; O 143: -0.31 -3.43 1.15; O 151: 2.24 2.80 0.82; O 153: -0.58 3.65 0.13; In 12: -3.36 0.29 -1.56; O 88: 2.69 -2.61 -0.09; O 109: 0.13 2.51 2.88; Ga 34: -1.46 1.68 3.17; Ga 33: 0.73 3.52 1.46; O 94: -3.77 -1.14 -0.05; O 100: 0.58 -2.13 3.32", "about_this_form": ["The film doesn't go back once this defect is undone, so its changes include a lasting rearrangement."], "O": "atom 79", "is": "a hydroxyl's O", "neighbours_(and_how_many_O_each_metal_has)": "Zn at 1.94 Å (4 O), In at 2.06 Å (5 O); H at 0.987 Å", "from_the_defect_Å": 0.99, "in_the_perfect_film": "Zn at 1.93 Å (4 O), In at 2.04 Å (5 O), In at 2.20 Å (6 O)", "moved_from_there_Å": 0.43, "initial-state_shift_in_r²SCAN_eV": 0.72, "of_which_the_change_from_the_perfect_film_eV": 0.88, "absorption_in_the_perfect_film": {"cross-section_in_Mb_at_every_0.5_eV_from_528_eV": {"r²SCAN, whole hole": "0.00 0.00 0.00 0.00 0.01 0.05 0.16 0.40 0.67 0.81 0.84 0.81 0.79 0.79 0.85 0.84 0.75 0.67 0.60 0.54 0.52 0.50 0.49 0.51 0.48 0.40 0.36 0.36 0.38 0.40 0.41 0.37 0.34 0.36 0.42 0.44 0.42 0.41 0.41 0.40 0.37", "r²SCAN, half a hole": "0.00 0.00 0.00 0.01 0.04 0.11 0.23 0.40 0.59 0.75 0.80 0.87 0.91 0.90 0.93 0.98 1.00 0.92 0.77 0.69 0.66 0.64 0.66 0.66 0.58 0.48 0.44 0.45 0.48 0.50 0.46 0.40 0.38 0.43 0.48 0.47 0.47 0.47 0.46 0.42 0.40", "LAK, whole hole": "0.00 0.00 0.00 0.00 0.02 0.06 0.18 0.44 0.69 0.80 0.85 0.81 0.78 0.79 0.84 0.80 0.70 0.64 0.58 0.52 0.50 0.48 0.48 0.50 0.48 0.40 0.35 0.35 0.36 0.38 0.39 0.36 0.34 0.35 0.41 0.44 0.42 0.40 0.39 0.38 0.37"}, "peaks_in_eV_(and_Mb)": {"r²SCAN, whole hole": "532.9 (0.84), 535.2 (0.86), 542.8 (0.41), 545.4 (0.44)", "r²SCAN, half a hole": "535.9 (1.00), 539.3 (0.67), 542.4 (0.50), 545.1 (0.48)", "LAK, whole hole": "532.9 (0.85), 535.1 (0.84), 539.6 (0.50), 542.9 (0.39), 545.4 (0.44)"}, "edge_eV": {"r²SCAN, whole hole": 531.22, "r²SCAN, half a hole": 531.08, "LAK, whole hole": 531.15}, "mean_energy_eV": {"r²SCAN, whole hole": 538.32, "r²SCAN, half a hole": 538.41, "LAK, whole hole": 538.24}}, "absorption_with_the_defect": {"cross-section_in_Mb_at_every_0.5_eV_from_528_eV": {"r²SCAN, whole hole": "0.00 0.00 0.00 0.00 0.00 0.00 0.00 0.01 0.03 0.09 0.20 0.30 0.45 0.60 0.67 0.70 0.75 0.88 1.02 1.09 1.07 1.25 1.55 1.26 0.76 0.54 0.45 0.40 0.37 0.36 0.37 0.38 0.39 0.41 0.39 0.37 0.35 0.34 0.37 0.36 0.32", "r²SCAN, half a hole": "0.00 0.00 0.00 0.00 0.00 0.00 0.00 0.02 0.06 0.12 0.19 0.28 0.41 0.48 0.52 0.58 0.65 0.75 0.90 0.98 0.94 0.81 0.85 1.23 1.43 1.24 0.98 0.77 0.65 0.61 0.57 0.55 0.55 0.51 0.46 0.44 0.43 0.44 0.44 0.39 0.38", "LAK, whole hole": "0.00 0.00 0.00 0.00 0.00 0.00 0.00 0.01 0.03 0.08 0.18 0.29 0.45 0.63 0.73 0.75 0.78 0.88 1.01 1.06 1.05 1.22 1.48 1.21 0.74 0.52 0.43 0.39 0.36 0.35 0.37 0.38 0.38 0.39 0.39 0.37 0.34 0.33 0.36 0.35 0.32"}, "peaks_in_eV_(and_Mb)": {"r²SCAN, whole hole": "539.0 (1.55)", "r²SCAN, half a hole": "537.6 (0.98), 539.9 (1.43)", "LAK, whole hole": "539.0 (1.48)"}, "edge_eV": {"r²SCAN, whole hole": 533.25, "r²SCAN, half a hole": 533.34, "LAK, whole hole": 533.32}, "mean_energy_eV": {"r²SCAN, whole hole": 539.41, "r²SCAN, half a hole": 540.08, "LAK, whole hole": 539.36}}, "change_from_the_perfect_film_eV": {"edge": {"r²SCAN, whole hole": 2.03, "r²SCAN, half a hole": 2.27, "LAK, whole hole": 2.17}, "mean energy": {"r²SCAN, whole hole": 1.09, "r²SCAN, half a hole": 1.67, "LAK, whole hole": 1.12}}, "run_times": ["r²SCAN ground state, with core levels and field gradients, in VASP, 2 runs (161 to 162 atoms): 481 to 597 s each on 16 vCPUs (AMD EPYC, Intel Xeon).", "r²SCAN single point with a core hole, and its absorption at that density, in VASP, 2 runs (161 to 162 atoms): 2,745 to 2,829 s each on 16 vCPUs (AMD EPYC).", "r²SCAN single point with half a core hole, and its absorption at that density, in VASP, 2 runs (161 to 162 atoms): 2,181 to 2,288 s each on 16 vCPUs (AMD EPYC, Intel Xeon).", "LAK single point with a core hole, and its absorption at that density, in VASP, 2 runs (161 to 162 atoms): 1,705 to 1,873 s each on 16 vCPUs (AMD EPYC).", "LAK ground state, with core levels and field gradients, in VASP, 2 runs (161 to 162 atoms): 805 to 859 s each on 16 vCPUs (AMD EPYC, Intel Xeon)."]}